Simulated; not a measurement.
{"formula": "Ba5Ag3", "space_group": "P4/ncc", "property": "relaxed structure and formation energy", "method": {"name": "r²SCAN", "program": "dft", "known_error": "On alloys and other crystals with few anions or none in our tests, it missed measured formation enthalpies by 0.05 eV per atom and volumes by 1.5% on average. Its competing phases and elements may have used any of our builds. Put on one zero, their energies agreed within 0.13 meV per atom in nine of ten, but about one magnetic run in fifty ended in another state."}, "notes": ["A learned potential took the relaxation's first steps, and DFT finished it. No distortion of lower symmetry was looked for, except any that an order of spins or orbitals brings, so the crystal may be unstable against one.", "The hull is built from a list of measured and predicted phases of these elements, in the same method. Most of those were relaxed by a learned potential and then loosely by DFT, which in a few left the potential's cell as it was.", "In our tests the cohesive energies of 22 transition metals missed by 0.4 eV per atom on average, and a compound carries its elements' errors in proportion.", "The states at the Fermi level are averaged over about 0.1 eV.", "A label such as Ba1 counts that element's sites, in the structure's order.", "The formation energy is relative to bcc Ba and fcc Ag.", "r²SCAN can give a metal moments that are too large, or that the real one lacks, and can choose the wrong order."], "caution": "Some of these results are doubtful; see the notes after them.", "structure": {"origin_choice": 2, "cell": {"a": 8.875, "c": 16.812}, "sites": [["Ba", "4c", 0.25, 0.25, 0.2222], ["Ba", "16g", 0.0631, 0.5963, 0.1076], ["Ag", "4c", 0.25, 0.25, 0.0091], ["Ag", "8f", 0.1336, 0.8664, 0.25]], "relaxed_in": "r²SCAN", "before_relaxation": {"source": "a calculated one from the Alexandria database", "space_group": "P4/ncc", "origin_choice": 2, "cell": {"a": 8.916, "c": 16.959}, "sites": [["Ba", "4c", 0.25, 0.25, 0.2388], ["Ba", "16g", 0.0733, 0.5866, 0.1074], ["Ag", "4c", 0.25, 0.25, 0.0085], ["Ag", "8f", 0.1316, 0.8684, 0.25]]}}, "values": {"formation_energy_eV_per_atom": -0.184, "energy_above_hull_meV_per_atom": 16, "cohesive_energy_eV_per_atom": 2.53, "band_gap_eV": 0.0, "states_at_fermi_level_per_eV_per_atom": 0.7, "unenhanced_sommerfeld_coefficient_mJ_per_K2_per_mol_of_atoms": 1.64, "density_g_per_cm3": 5.07, "volume_Å3_per_atom": 41.38, "magnetic_order": "ferromagnetic", "kind_of_order_is_decided_in_this_method": false, "net_moment_μB_per_formula_unit": 0.06, "dimensions_of_bonding": 3, "is_polar": false, "nearest_neighbours_Å": {"Ag–Ag": 2.92, "Ba–Ag": 3.44}, "neighbours": {"Ba1": "5 Ag (1 at 3.58 and 4 at 3.59 Å) and 8 Ba (4 at 3.99 and 4 at 4.21 Å)", "Ba2": "5 Ag at 3.44 to 3.87 Å and 6 Ba at 3.99 to 4.38 Å", "Ag1": "9 Ba (1 at 3.58, 4 at 3.67 and 4 at 3.87 Å)", "Ag2": "1 Ag at 2.92 Å and 8 Ba at 3.44 to 3.62 Å"}, "lowest_mixture_of_other_formulas": [{"formula": "BaAg", "space_group": "Pnma", "share_of_atoms": 0.75, "formation_energy_eV_per_atom": -0.267, "structure_is_from": "the Materials Project"}, {"formula": "Ba", "share_of_atoms": 0.25}], "energy_above_that_mixture_meV_per_atom": 16}, "notes_on_the_results": {"notes": ["A rougher run with slight opposed spins ended close enough in energy to parallel spins that those may not be the lowest, so the kind of order isn't decided.", "Another structure of this formula, one built by analogy with a form of Ca₅Ag₃, in space group I4/mcm, lies 3 meV per atom above the crystal, which counts as a tie, and has nearly the same volume.", "In its magnetic order, a distortion shifts atoms by up to 0.04 Å, which is averaged out in the structure that is given."]}, "run_times": {"relaxation_and_ground_state": ["The learned potential PET-MAD, first guess at the structure, which DFT may not use (32 atoms): 10 s on 4 vCPUs (Intel Xeon).", "r²SCAN single point (32 atoms, 8 k-points, spin-polarised): 63 s on 4 vCPUs (Intel Xeon).", "r²SCAN single point, 13 runs (light settings): from 17 s (32 atoms, 32 k-points) to 11 min (32 atoms, 36 k-points, spin-polarised) on 16 vCPUs (Intel Xeon), summing to 28 min.", "r²SCAN relaxation, 5 runs (32 atoms): from 27 s (64 k-points, 2 steps) to 18 min (64 k-points, spin-polarised, 5 steps) on 16 vCPUs (Intel Xeon), summing to 24 min.", "r²SCAN single point with band energies (32 atoms, 64 k-points, bands at 43 k-points, spin-polarised): 11 min on 16 vCPUs (Intel Xeon).", "Together these used 17 vCPU-hours."]}}